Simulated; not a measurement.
{"formula": "Sc3CoRu2Ga3", "space_group": "P-62m", "property": "Mössbauer parameters", "of": {"nucleus": "99Ru"}, "method": {"name": "r²SCAN", "program": "dft", "known_error": "In our tests its isomer shifts missed 11 measured ones by 0.06 mm/s on average, of a range of 1.9."}, "notes": ["The parameters are for atoms at rest. Velocities are for the γ ray of 89.4 keV. The coupling is eQVzz, for the excited level's tabulated quadrupole moment Q of +231 mb (Stone, IAEA, INDC(NDS)-0833, 2021).", "The hyperfine field rests on the calculated magnetic order, leaves out its orbital and dipolar parts, which can be as large, and isn't given as a value. In our tests on two oxides, with parallel spins, it was 0.9 and 2.9 times the measured one.", "The isomer shift is against Ru metal, from the density at the nucleus by a straight line that is fitted to the measured shifts of 11 sites. Four of those are complex ions, which we calculated in salts of our own choice. We haven't compared this nucleus's calculated couplings with measured ones.", "The gradients are those of the magnetic state, whose order, uneven filling of the orbitals or slight distortion can give a site a gradient or an asymmetry that the structure's symmetry forbids.", "The remaining notes are on the crystal's structure and ground state.", "r²SCAN puts the magnetic metals Cr, Fe and Co too low in energy beside many of their compounds, so one that has been made can seem unstable, most of all where that element is among its competing phases.", "r²SCAN can give a metal moments that are too large, or that the real one lacks, and can choose the wrong order."], "caution": "The crystal's structure or ground state is in some doubt; see the notes after the results.", "values": {"sites": {"Ru": {"isomer_shift_mm_per_s": -0.04, "quadrupole_coupling_mm_per_s": 0.31, "Vzz_1e21_V_per_m2": 4.06, "asymmetry": 0, "Vzz_axis": "along c", "contact_hyperfine_field_T": null}}}, "structure": {"cell": {"a": 7.073, "c": 3.336}, "sites": [["Sc", "3f", 0.3933, 0, 0], ["Co", "1a", 0, 0, 0], ["Ru", "2d", "1/3", "2/3", 0.5], ["Ga", "3g", 0.7386, 0, 0.5]], "relaxed_in": "r²SCAN", "starting_structure": "a calculated one from the Alexandria database"}, "ground_state": {"method": "r²SCAN", "program": "dft", "energy_above_hull_meV_per_atom": 84, "magnetic_order": "ferromagnetic", "kind_of_order_is_decided_in_this_method": false}, "notes_on_the_results": {"notes": ["At Ru the calculation gives a contact hyperfine field of −3.0 T, counted as positive along the crystal's net spin moment.", "By Löwdin's projections, Ru's d orbitals hold 7.61 electrons, and dxy + dx²−y² − (dxz + dyz)/2 − dz² is −0.01, with z along the axis of Vzz. These counts move charge from anions to cations, so they compare only between sites with like neighbours, and to about 0.03 electron. A positive imbalance makes Vzz more positive, but uneven p orbitals, which aren't counted, often outweigh it.", "The remaining notes are on the crystal's structure and ground state.", "The magnetic order is undecided, since the lowest states are too close to rank with confidence."]}, "run_times": {"this_property": ["r²SCAN single point with electric field gradients, 2 runs (9 atoms, spin-polarised): 48 s (1,539 k-points) and 1.7 min (3,456 k-points) on 16 vCPUs (AMD EPYC).", "r²SCAN single point (9 atoms, 720 k-points, spin-polarised): 2.1 min on 4 vCPUs (AMD EPYC).", "Together these used 48 vCPU-minutes."]}}